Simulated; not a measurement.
{"formula": "Pr2O2S", "space_group": "P-3m1", "property": "dielectric response", "method": {"name": "r²SCAN perturbation theory, at 0 K", "program": "our DFT code", "known_error": "In our tests against measurements, in r²SCAN, electronic permittivities of main-group and closed-shell compounds were typically 4% too high (65 crystals), and static ones under 20 were 4% off (85, mostly measured at room temperature); in oxides with 4f in the core, three electronic ones were within 7% and four static ones under 30 were 1 to 22% off."}, "notes": ["The indices and the reflectance, at normal incidence, hold well below the gap and above the vibrations, and the polarisability is by Clausius and Mossotti's relation. A single permittivity is a mean over directions, and the single index and the reflectance follow from the mean electronic permittivity. The principal indices are listed lowest first, and the birefringence is their spread.", "Tensors have x along a and y in the plane of a and b, and a Born tensor is that of the atom at its site's listed position, with a row for each direction of the field.", "The listed frequencies are harmonic, at Γ and transverse, with each degenerate set given once. Stability away from Γ wasn't calculated.", "The remaining notes are on the crystal's structure and ground state.", "Pr is calculated as trivalent, with its 4f electrons held in the core, so their moment and levels are left out. Its PAW file is pslibrary's, regenerated with an added f projector that was set by agreement with VASP.", "Pr's filled 4f level can really lie above the anions' bands, and narrow the gap greatly.", "The gap in r²SCAN is usually too narrow, unless a real 4f level lies inside it."], "values": {"static_permittivity": 13.6, "electronic_permittivity": 4.89, "ionic_permittivity": 8.73, "refractive_index": 2.21, "principal_refractive_indices": [2.21, 2.211, 2.211], "birefringence": 0.001, "reflectance_below_the_gap": 0.142, "electronic_polarisability_Å3_per_formula_unit": 13.0, "static_permittivity_tensor": [[13.7, 0, 0], [0, 13.7, 0], [0, 0, 13.5]], "electronic_permittivity_tensor": [[4.89, 0, 0], [0, 4.89, 0], [0, 0, 4.88]], "born_charges_e": [{"site": "Pr", "mean": 3.93, "tensor": [[3.9, 0, 0], [0, 3.9, 0], [0, 0, 3.99]]}, {"site": "O", "mean": -2.76}, {"site": "S", "mean": -2.34, "tensor": [[-2.29, 0, 0], [0, -2.29, 0], [0, 0, -2.46]]}], "infrared_active_frequencies_cm-1": [196, 235, 344, 420], "permittivity_that_each_adds": [3.0, 2.26, 2.86, 0.62], "other_optical_frequencies_cm-1": [107, 201, 398, 419], "highest_polar_longitudinal_frequency_cm-1": 527}, "structure": {"cell": {"a": 4.014, "c": 6.896}, "sites": [["Pr", "2d", "1/3", "2/3", 0.2803], ["O", "2d", "1/3", "2/3", 0.629], ["S", "1a", 0, 0, 0]], "relaxed_in": "r²SCAN", "starting_structure": "a calculated one from the Materials Project"}, "ground_state": {"method": "r²SCAN", "program": "our DFT code", "energy_above_hull_meV_per_atom": 0, "magnetic_order_without_4f_moments": "none"}, "notes_on_the_results": {"notes": ["Of the 8.73 that the ions add to the mean permittivity, 3.00 comes from the vibration at 196 cm⁻¹ (kinetic energy 89% S and 11% Pr), 2.86 from that at 344 cm⁻¹ (91% O) and 2.26 from that at 235 cm⁻¹ (76% S and 15% Pr). The polar vibrations' mean frequency, weighted by what each adds and taken over inverse squares, is 244 cm⁻¹.", "The lowest optical vibration's kinetic energy is 98% Pr, and the highest one's 82% O and 15% S.", "The structure's symmetry forbids piezoelectricity."]}, "run_times": {"this_property": ["Our DFT code, r²SCAN DFPT Γ-point phonons, permittivity and Born charges with their ground state (5 atoms, 144 k-points, 144-point k-mesh for the field's response in a reduced basis, 600-point k-mesh for the sum of the electric susceptibility): 1.8 min on 4 vCPUs (AMD EPYC)."]}}